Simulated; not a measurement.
{"formula": "LaZrS3", "space_group": "Cmcm", "property": "plasma frequency and Fermi velocity", "method": {"name": "r²SCAN", "program": "The DFT code and BoltzTraP2 26.3.1", "known_error": "In our tests on 28 metals, its plasma frequencies missed the measured ones by 13% in the median and were mostly too high, most of all in the magnets Fe and FeSn, at 1.7 and 2.6 times the measured."}, "notes": ["BoltzTraP2 interpolated the bands from 425 irreducible k-points. The sums over the Fermi surface are at 300 K, without spin–orbit coupling. The plasma frequency is Drude's, unscreened. All electrons are taken to have one mean free path λ, which isn't calculated. Correlations that make electrons heavier are left out."], "structure": {"cell": {"a": 3.822, "b": 12.279, "c": 9.485}, "sites": [["La", "4c", 0, 0.2483, 0.25], ["Zr", "4a", 0, 0, 0], ["S", "4c", 0, 0.9279, 0.25], ["S", "8f", 0, 0.3615, 0.5592]], "relaxed_in": "r²SCAN", "starting_structure": "a calculated one from the Open Quantum Materials Database"}, "values": {"plasma_frequency_eV": 2.74, "rms_fermi_velocity_1e5_m_per_s": 4.8, "resistivity_times_mean_free_path_1e-16_ohm_m2": 32.8, "lowest_plasma_frequency_eV": 1.17, "highest_plasma_frequency_eV": 4.03, "resistivity_times_mean_free_path_along_best_axis_1e-16_ohm_m2": 16.2, "resistivity_times_mean_free_path_along_worst_axis_1e-16_ohm_m2": 198}, "ground_state": {"method": "r²SCAN", "program": "dft", "energy_above_hull_meV_per_atom": 28, "magnetic_order": "none"}, "notes_on_the_results": {"notes": ["The plasma frequency is 4.03 eV along a, 2.22 along c and 1.17 along b, with a root mean square of 2.74. On their own k-mesh, these sums have 0.28 states per eV and atom at the Fermi level.", "The resistivity times λ is 16.2 × 10⁻¹⁶ Ω m² along a, 40.1 along c and 198 along b, with a harmonic mean of 32.8."]}, "run_times": {"this_property": ["r²SCAN single point with band energies, 5 runs (10 atoms, 240 k-points): from 7 s (bands at 71 k-points) to 18 s (bands at 425 k-points) on 16 vCPUs (AMD EPYC), summing to 60 s.", "BoltzTraP2, band interpolation and Boltzmann transport, 3 runs (10 atoms): from 2 s (3 bands, 71 irreducible k-points) to 3 s (4 bands, 425 irreducible k-points) on 4 vCPUs (AMD EPYC), summing to 8 s.", "Together these used 17 vCPU-minutes."]}}